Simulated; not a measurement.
{"formula": "Ru4Rh7Pt", "space_group": "P-1", "property": "orbital make-up of the electronic states", "method": {"name": "r²SCAN, with Löwdin's projections of the states", "program": "our DFT code", "known_error": "In our tests on 61 crystals, our DFT code and VASP agreed within 0.05 eV on a centre and 1 point on a share nine times in ten, but another choice of orbitals often changes a share by 10 to 60% of itself, and typically moves a centre by 0.1 eV, or by 0.3 for an early metal's d and 0.7 for a metal's p."}, "notes": ["Our DFT code projects the states on free atoms' orbitals, made orthogonal by Löwdin's method, and our own script averages over energy, so counts and shares are approximate.", "A shell's centre is the mean energy of the middle 80% of its filled states, over all its element's atoms, and its marks are the means around their 10% and 90% points. Its count includes its share of the bonds, so a formally empty shell has one too.", "Energies are from the Fermi level, and states are counted down to −12 eV. A shell may have gaps between its marks, so its centre is a mean and needn't be a level. Weight in a distant band can pull a mark far out, and the centre too.", "Densities of states are of both spins, and are converged to about 5%, except beside narrow peaks and in dips. Those at the Fermi level are averaged over about 0.1 eV, so beside a steep edge they take in its tail.", "The rest of the states lies in shells that aren't named, such as most elements' outer s, or in no orbital, as between the atoms. Most metals' empty p shells aren't projected on, so their neighbours' counts and shares take in part of that weight.", "These states are calculated without spin–orbit coupling, which would split Pt 5d."], "structure": {"cell": {"a": 4.658, "b": 5.383, "c": 7.116, "alpha": 79.02, "beta": 71.02, "gamma": 89.99}, "sites": [["Ru", "2i", 0.0018, 0.6691, 0.3393], ["Ru", "2i", 0.5004, 0.9141, 0.3352], ["Rh", "1a", 0, 0, 0], ["Rh", "2i", 0.0051, 0.836, 0.6604], ["Rh", "2i", 0.4938, 0.4149, 0.3398], ["Rh", "2i", 0.4947, 0.7547, 0.0004], ["Pt", "1c", 0, 0.5, 0]], "relaxed_in": "r²SCAN", "starting_structure": "a calculated one from the Alexandria database"}, "values": {"filled_shells": {"Ru 4d": {"electrons_per_atom": 7.1, "centre_eV": -3.1, "lower_mark_eV": -5.7, "upper_mark_eV": -0.6}, "Rh 4d": {"electrons_per_atom": 8.1, "centre_eV": -3.21, "lower_mark_eV": -5.7, "upper_mark_eV": -0.8}, "Pt 5d": {"electrons_per_atom": 8.8, "centre_eV": -4.05, "lower_mark_eV": -6.0, "upper_mark_eV": -1.2}}, "states_at_the_fermi_level_per_eV_per_atom": 1.14, "mean_states_per_eV_per_atom_in_ranges_from_the_fermi_level": {"−1.5 to 0 eV": 1.17, "−0.3 to 0 eV": 1.09, "0 to 0.3 eV": 1.09, "0 to 1.5 eV": 1.18}, "shares_at_the_fermi_level_percent": {"Rh 4d": 53, "Ru 4d": 36, "Pt 5d": 5, "the rest": 6}, "states_at_the_fermi_level_per_eV_per_atom_of_its_element": {"Ru 4d": 1.23, "Rh 4d": 1.04, "Pt 5d": 0.66}}, "ground_state": {"method": "r²SCAN", "program": "our DFT code", "energy_above_hull_meV_per_atom": 33, "magnetic_order": "none"}, "notes_on_the_results": {"notes": ["Within 1.5 eV of the Fermi level the density of states, per eV and atom and averaged over about 0.1 eV, is highest (1.55) at +0.75 eV. Within 1.5 eV of the Fermi level it is lowest (0.48) at the upper end of that range."]}, "run_times": {"this_property": ["Our DFT code, r²SCAN single point with density of states (12 atoms, 336 k-points, 1,950-point k-mesh for the density of states): 3.5 min on 16 vCPUs (Intel Xeon)."]}}